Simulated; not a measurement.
{"compound": "Li2(C10H18N3)2", "formula": "C20H36Li2N6", "g_per_mol": 374.4, "ligands_with_charges_guessed_from_their_bond_lengths": {"C10H18N3": "CN(C)Cc1ccc(CN(C)C)[n-]1, bound by 3 N to 2 metal atoms"}, "crystal": "The start is a measured structure (at 100 K, Engelhardt et al., 2018, doi:10.1039/c7sc05368a; COD 1549004). As it's used here, it's in P2_1/c and is made of molecules, with 4 C20H36Li2N6 in a primitive cell.", "method": "Plane-wave PAW DFT in VASP 6.6.1, at 520 eV, without spin–orbit coupling. rev-vdW-DF2 relaxed the crystal, with its cell and in its starting symmetry unless a mode at Γ proved clearly unstable, and the free molecule. r²SCAN-D4, r²SCAN+rVV10 and, in all but the dearest crystals, PBE0-D4 are single points on those structures. The compound is taken to stay this crystal and to evaporate whole: melting, other crystal forms, the loss of a ligand and decomposition weren't calculated, so a value doesn't show that it can be sublimed. Each molecule is in a cube that keeps it over 9 Å from its images, with a dipole correction. The crystal's k-mesh is 2×2×1 for its energies, in a primitive cell of 9.7×12.7×18.6 Å, and repeats over at least 10.5 Å for its relaxation. PBE0's exact exchange is cut off at 7 Å in both phases. No other size of molecule was tried in the vapour. Its vibrations weren't calculated, so it has no vapour pressure, and the crystal's stability is untested.", "known_errors": ["In a check against measurements, rev-vdW-DF2 met our marks for enthalpies and temperatures, but missed our mark for changes between like compounds. They're mostly halides, carbonyls, cyclopentadienyls and β-diketonates, with no amide or alkoxide. Some vibrations, single points and gases' shapes were redone after its first scores.", "On 69 measured crystals the enthalpy's mean error was 13% in rev-vdW-DF2, 13% in r²SCAN-D4, 19% in r²SCAN+rVV10 and 11% in PBE0-D4, with biases of +8%, +3%, +17% and +3%. Part of that is the measurements', as two of one compound differ by 13% on average, in the 39 that have several. In rev-vdW-DF2 the change between 92 like pairs was off by 14 kJ/mol (81% of its mean size), with the right sign in 40 of the 53 changes of 10 kJ/mol or more.", "On 29, the kelvins at which a measured pressure is reached were off by 8%, 12%, 8% and 12%, in that order of methods, and the pressures by a mean 1.0, 1.6, 1.0 and 1.7 powers of ten. For the 16 metal-organics, hypothetical packings included, log10 of the calculated pressure over the measured one averaged +1.2, +1.9, +0.1 and +2.4, and 9 M(acac)3's entropies of sublimation were 12 to 20% too high, which r²SCAN+rVV10's high enthalpies offset.", "Hypothetical packings were off by 24% in 25 enthalpies and 15% in 6 temperatures, in rev-vdW-DF2. The worst temperature, ZrBr4's, was off by -44%.", "A second DFT program, our DFT code, repeated 44 early crystals' static energies on the same structures. It differed by a mean 1.5% in r²SCAN+rVV10, but was always lower in rev-vdW-DF2: by 4 to 7% for compounds with carbon, and by up to 18% for halides.", "In small crystals, 680 eV (six tested) or finer grids (five) moved the static energies by 0.6% at most. Another 3 Å on the least vacuum and the mesh's least repeat (eleven) moved them by up to 0.3%, or 2% in SbI3. A larger cell for the vibrations moved six crystals' entropies by up to 1.6%, and their lowest optical modes by up to 7%, but in 39 whose first cell had forces of over 0.04 eV/Å it moved the entropy by up to 6%, and in 17 of those a low mode by 10 to 58%. ", "For a random 30 early molecules of over 35 atoms, a longer search of the gas's shapes, from another seed, gained at most 0.6 kJ/mol (0.3% of the static energy). "], "spin": {"net_unpaired_electrons": "0", "about": "No other spin of the crystal's own molecule was calculated. The monomer's spin was chosen separately."}, "sublimation": [{"change": "Li2(C10H18N3)2, crystal → Li2(C10H18N3)2, gas", "static_energy_kJ_per_mol": {"rev-vdW-DF2": 133.7, "r²SCAN-D4": 122.7, "r²SCAN+rVV10": 141.1, "PBE0-D4": 115.7, "range": "25.4 kJ/mol, 20% of their mean size"}, "enthalpy_at_298_K_kJ_per_mol_guessed_as_2RT_less": {"rev-vdW-DF2": 128.7, "r²SCAN-D4": 117.7, "r²SCAN+rVV10": 136.2, "PBE0-D4": 110.7, "range": "25.5 kJ/mol, 21% of their mean size"}}, {"change": "1/2 Li2(C10H18N3)2, crystal → LiC10H18N3 (the monomer), gas", "static_energy_kJ_per_mol": {"rev-vdW-DF2": 194.1, "r²SCAN-D4": 193.5, "r²SCAN+rVV10": 203.2, "PBE0-D4": 191.3, "range": "11.9 kJ/mol, 6% of their mean size"}, "enthalpy_at_298_K_kJ_per_mol_guessed_as_2RT_less": {"rev-vdW-DF2": 189.1, "r²SCAN-D4": 188.6, "r²SCAN+rVV10": 198.2, "PBE0-D4": 186.3, "range": "11.9 kJ/mol, 6% of their mean size"}}], "parts_of_the_first_static_energy_kJ_per_mol": {"parting_the_rigid_molecules_in_rev-vdW-DF2": 141.4, "their_relaxing_in_the_gas_in_rev-vdW-DF2": -7.7, "the_D4_term_of_r²SCAN-D4": 80.1, "the_D4_term_of_PBE0-D4": 123.9}, "in_rev-vdW-DF2": {"mean_bonds_Å": {"measured": {"Li–N": 2.093, "Li to Li (bridged, and perhaps no bond)": 2.58}, "relaxed_crystal": {"Li–N": 2.092, "Li to Li (bridged, and perhaps no bond)": 2.574}, "gas": {"Li–N": 2.081, "Li to Li (bridged, and perhaps no bond)": 2.527}}, "crystal": {"density_g_per_cm3": 1.091, "short_contacts_between_molecules_Å": {"C···H": 2.76, "H···H": 2.21, "C···C": 3.46, "C···Li": 4.09}, "space_group": "P2_1/c", "hall_symbol": "-P 2ybc", "cell_Å_and_degrees": [12.712, 9.69, 18.554, 90.0, 94.339, 90.0], "fractional_sites": "N 0.8412 0.2391 0.2651; N 0.6928 0.7723 0.0992; N 0.9128 0.2088 0.0818; N 0.5045 0.0340 0.1482; N 0.7742 0.9695 0.2164; N 0.6841 0.1712 0.0889; C 0.7692 0.8968 0.3332; C 0.7778 0.7786 0.2885; C 0.6634 0.3405 0.0035; C 0.5721 0.3390 0.0435; C 0.7666 0.0105 0.2870; C 0.7819 0.8277 0.2181; C 0.7292 0.2361 0.0328; C 0.5882 0.2350 0.0950; C 0.8249 0.3877 0.2723; C 0.9481 0.2012 0.2937; C 0.6062 0.6899 0.1256; C 0.7129 0.7301 0.0256; C 0.9360 0.3558 0.0939; C 0.0106 0.1324 0.0741; C 0.4720 0.9803 0.2169; C 0.4253 0.0002 0.0891; C 0.7616 0.1612 0.3035; C 0.7896 0.7529 0.1484; C 0.8375 0.1917 0.0168; C 0.5205 0.1862 0.1523; Li 0.8128 0.1446 0.1626; Li 0.6594 0.9782 0.1278; H 0.7662 0.8992 0.3917; H 0.7800 0.6708 0.3053; H 0.6789 0.4090 0.9589; H 0.5037 0.4068 0.0366; H 0.8271 0.4201 0.3300; H 0.7478 0.4169 0.2457; H 0.8870 0.4445 0.2465; H 0.9613 0.2270 0.3522; H 0.0072 0.2563 0.2642; H 0.9592 0.0892 0.2877; H 0.6248 0.5778 0.1253; H 0.5335 0.7067 0.0906; H 0.5938 0.7212 0.1813; H 0.7404 0.6214 0.0239; H 0.7735 0.7975 0.0048; H 0.6401 0.7393 0.9901; H 0.9738 0.4018 0.0472; H 0.9908 0.3685 0.1423; H 0.8621 0.4121 0.1006; H 0.0506 0.1663 0.0258; H 0.9934 0.0212 0.0689; H 0.0652 0.1496 0.1221; H 0.3993 0.0315 0.2331; H 0.4563 0.8690 0.2113; H 0.5356 0.9953 0.2601; H 0.3462 0.0413 0.0999; H 0.4187 0.8878 0.0814; H 0.4485 0.0472 0.0386; H 0.6839 0.2061 0.2854; H 0.7728 0.1791 0.3627; H 0.8559 0.7943 0.1196; H 0.8050 0.6410 0.1577; H 0.8383 0.0807 0.0025; H 0.8658 0.2499 0.9703; H 0.5596 0.2066 0.2066; H 0.4438 0.2416 0.1497"}, "gas": {"Li2(C10H18N3)2": {"search": "The learned potential OrbMol-v2 relaxed 16 shaken starts, with any groups turned, and no other isomer tried. DFT relaxed the shape that it has in the crystal's start, and the potential's lowest. They ended within 0.3 kJ/mol.", "ligand_atoms_at_bonding_distance": "Li has 4 N (×2)", "dipole_D": 0.02, "structure_Å": "N 1.071 -2.771 -0.091; N 0.184 2.644 1.346; N -2.287 -1.695 0.855; N 1.032 1.823 -2.110; N 1.130 -0.114 1.129; N -1.130 0.114 -1.129; C 2.970 -0.795 2.294; C 2.349 0.257 3.022; C -3.157 0.108 -2.176; C -2.162 0.431 -3.139; C 2.202 -0.980 1.145; C 1.228 0.633 2.283; C -2.487 -0.065 -0.966; C -0.944 0.412 -2.462; C 1.047 -3.521 -1.348; C 0.948 -3.679 1.055; C 1.416 3.440 1.308; C -0.991 3.515 1.404; C -2.725 -2.849 0.062; C -2.530 -1.927 2.280; C 2.473 1.933 -2.336; C 0.361 3.089 -2.424; C 2.323 -1.969 0.034; C 0.222 1.711 2.509; C -2.985 -0.465 0.382; C 0.440 0.722 -2.925; Li -0.327 -1.203 0.206; Li 0.327 1.203 -0.206; H 3.867 -1.347 2.571; H 2.676 0.685 3.968; H -4.229 0.016 -2.343; H -2.314 0.647 -4.196; H 1.891 -4.241 -1.422; H 1.107 -2.823 -2.197; H 0.105 -4.084 -1.428; H 1.775 -4.421 1.079; H -0.005 -4.226 0.999; H 0.982 -3.097 1.988; H 1.511 4.089 2.206; H 1.419 4.083 0.415; H 2.285 2.766 1.278; H -0.995 4.151 2.316; H -1.906 2.904 1.398; H -1.009 4.175 0.524; H -3.809 -3.052 0.199; H -2.165 -3.746 0.365; H -2.546 -2.649 -1.005; H -3.609 -2.073 2.502; H -2.166 -1.067 2.862; H -1.985 -2.824 2.609; H 2.714 2.164 -3.396; H 2.889 2.733 -1.706; H 2.965 0.987 -2.064; H 0.523 3.384 -3.484; H 0.750 3.890 -1.779; H -0.721 2.979 -2.261; H 2.462 -1.464 -0.941; H 3.200 -2.633 0.188; H -0.800 1.295 2.602; H 0.438 2.265 3.448; H -2.774 0.317 1.137; H -4.086 -0.619 0.369; H 1.112 -0.149 -2.798; H 0.448 0.988 -4.005"}, "LiC10H18N3 (the monomer)": {"search": "The learned potential OrbMol-v2 relaxed 24 shaken starts, with its groups turned and its ligands swung about the metal. DFT relaxed the shape that it has in the crystal's start, and the potential's lowest. The second ended lower, by 17.2 kJ/mol.", "net_unpaired_electrons": 0, "ligand_atoms_at_bonding_distance": "Li has 3 N", "dipole_D": 6.07, "structure_Å": "N -0.877 -0.106 0.698; N 1.622 -1.339 1.045; N -1.044 -0.024 -2.103; C -0.032 1.734 1.730; C -0.908 2.166 0.695; C -0.034 0.334 1.680; C -1.387 1.002 0.082; C 2.311 -2.559 1.474; C 2.592 -0.384 0.492; C 0.897 -0.704 2.207; C -1.718 -0.571 -3.284; C 0.043 0.874 -2.518; C -2.023 0.736 -1.241; Li -0.029 -1.241 -0.494; H 0.540 2.364 2.410; H -1.143 3.195 0.423; H 3.070 -2.354 2.260; H 2.826 -3.021 0.617; H 1.581 -3.276 1.877; H 3.392 -0.142 1.225; H 2.075 0.554 0.236; H 3.067 -0.805 -0.408; H 1.632 -0.287 2.927; H 0.354 -1.523 2.711; H -2.161 0.227 -3.918; H -2.523 -1.251 -2.970; H -0.999 -1.133 -3.900; H 0.806 0.310 -3.078; H 0.497 1.332 -1.627; H -0.329 1.694 -3.169; H -2.911 0.088 -1.145; H -2.333 1.669 -1.756"}}}, "run_times": ["r²SCAN single point on a molecule, to choose its spin, in VASP, 2 runs (32 to 64 atoms): 45 to 222 s each on 16 vCPUs (AMD EPYC, Intel Xeon).", "rev-vdW-DF2 relaxation of a crystal and its cell in VASP (256 atoms): 1,450 s on 32 vCPUs (AMD EPYC).", "single points on a crystal, up to r²SCAN+rVV10, in VASP (256 atoms): 1,761 s on 32 vCPUs (AMD EPYC).", "single points on a crystal, up to PBE0, in VASP (256 atoms): 3,742 s on 32 vCPUs (AMD EPYC).", "rev-vdW-DF2 single point on a molecule in its crystal's shape, in VASP (64 atoms): 214 s on 16 vCPUs (AMD EPYC).", "a search of a molecule's shapes, with the learned potential OrbMol-v2, 3 runs (32 to 64 atoms): 44 to 121 s each on 8 vCPUs (AMD EPYC, Intel Xeon).", "rev-vdW-DF2 relaxation of a molecule in VASP, 4 runs (32 to 64 atoms): 541 to 1,700 s each on 16 vCPUs (AMD EPYC).", "single points on a molecule, up to r²SCAN+rVV10, in VASP, 2 runs (32 to 64 atoms): 426 to 1,253 s each on 16 vCPUs (AMD EPYC).", "single points on a molecule, up to PBE0, in VASP, 2 runs (32 to 64 atoms): 116 to 421 s each on 16 vCPUs (AMD EPYC, Intel Xeon)."]}